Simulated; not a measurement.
{"formula": "CeNiCl6", "space_group": "P-31m", "property": "magnetic ground state among collinear orders", "method": {"name": "r²SCAN+U+rVV10 (U = 2.4 eV on Ni)", "program": "dft", "known_error": "On oxides and halides with a U in our tests, it told rightly whether a magnet has a net moment or is an antiferromagnet in 158 of 184, missed measured ordered moments by 0.3 μB on average, and gave an order to 10 of 11 that really have none."}, "notes": ["The moments are spins alone, and a site's is that within a sphere whose radius is about 0.4 of its atom's shortest bond.", "In our tests on five chlorides and bromides, the gap in r²SCAN with a U was up to 1.5 eV too narrow."], "caution": "Some of these results are doubtful; see the notes after them.", "values": {"magnetic_order": "antiferromagnetic", "kind_of_order_is_decided_in_this_method": true, "net_moment_μB_per_formula_unit": 0.0, "site_moments_μB": {"Ni": [1.66, -1.66], "Cl": [0.04, -0.04]}, "list_of_orders": [{"order": "the ground state's order (spins opposed in none of the Ni–Ni pairs at 6.22 Å and all at 6.39 Å)", "energy_meV_per_magnetic_atom": -0.5}, {"order": "spins opposed in 2/3 of the Ni–Ni pairs at 6.22 Å and none at 6.39 Å", "energy_meV_per_magnetic_atom": -0.4}, {"order": "spins opposed in 2/3 of the Ni–Ni pairs at 6.22 Å and all at 6.39 Å", "energy_meV_per_magnetic_atom": 0.0}, {"order": "parallel spins", "energy_meV_per_magnetic_atom": 0}]}, "structure": {"cell": {"a": 6.222, "c": 6.393}, "sites": [["Ce", "1a", 0, 0, 0], ["Ni", "1b", 0, 0, 0.5], ["Cl", "6k", 0.3139, 0, 0.2755]], "relaxed_in": "r²SCAN+U+rVV10 (U = 2.4 eV on Ni)", "starting_structure": "a calculated one from the Alexandria database"}, "ground_state": {"method": "r²SCAN+U+rVV10", "program": "dft", "energy_above_hull_meV_per_atom": 94}, "notes_on_the_results": {"notes": ["By their coarse meshes of k-points, the list's energies can be several meV off.", "The lowest orders that were compared lie within 1 meV per magnetic atom of each other, so in this method the crystal would order only below about 10 K, if at all, unless other pairs of spins couple more strongly.", "The crystal's relaxation moved far from the starting structure.", "The crystal's relaxation began in space group C2/m with 8 atoms in the primitive cell, and ended within 0.03 Å of the higher symmetry of space group P-31m.", "Spins are parallel out to 6.22 Å, and opposed in all of the Ni–Ni pairs at 6.39 Å and in all at 8.92 Å. The spins form alternating (001) layers, 6.4 Å apart. With its spins parallel, the net moment is 2.00 μB per formula unit, which counts the spin outside the spheres too.", "This is the lowest state found from nine collinear starts. The list's distances and energies, per Ni, are from rougher runs with fewer k-points, on the structure relaxed from parallel spins. With the two compared states relaxed and with the full k-points, this state lies 0.5 meV per Ni below parallel spins. The list leaves out the state without moments, which lies at +2114."]}}